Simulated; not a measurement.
{"formula": "Ca3Ge2As4", "space_group": "P2_1/c", "property": "point defect", "of": {"defect": "Sn on As's site", "site": ["As", "4e", 0.4857, 0.1954, 0.7684]}, "method": {"name": "HSE06 supercell at one k-point, with the atoms held where r²SCAN left them after a search in PBEsol, and corrected for its size", "program": "VASP 6.6.1, with our DFT code for the band gap and the permittivities, and pydefect 0.10.1 for the correction"}, "notes": ["Only the nearest neighbours are listed, so longer bonds may be left out."], "structure": {"cell": {"a": 7.311, "b": 17.932, "c": 7.271, "beta": 111.66}, "sites": [["Ca", "4e", 0.2176, 0.1833, 0.0127], ["Ca", "4e", 0.2556, 0.0583, 0.5115], ["Ca", "4e", 0.2627, 0.5616, 0.5022], ["Ge", "4e", 0.2096, 0.6271, 0.0311], ["Ge", "4e", 0.3185, 0.7409, 0.9205], ["As", "4e", 0.0027, 0.5595, 0.7453], ["As", "4e", 0.03, 0.6862, 0.2238], ["As", "4e", 0.4857, 0.1954, 0.7684], ["As", "4e", 0.4946, 0.0659, 0.2526]], "relaxed_in": "r²SCAN", "starting_structure": "a measured one from the Crystallography Open Database"}, "values": {"host_band_gap_eV": 1.22, "stable_charges": [0, -1], "transition_levels": [{"charges": "0/-1", "above_valence_band_eV": 0.52, "below_conduction_band_eV": 0.7}]}, "ground_state": {"method": "r²SCAN", "program": "our DFT code", "energy_above_hull_meV_per_atom": 0, "magnetic_order": "none"}, "notes_on_the_results": {"notes": ["Charges from +1 to −1 were calculated, in a supercell of 108 atoms whose images lie 12.1 Å apart. There, at one mean-value k-point, away from Γ, VASP relaxed ten defect structures with PBEsol, and then, with r²SCAN, the best at each charge that the defect held. A relaxation stops, often at its first step in the second functional, once it is predicted to gain under 4 meV more in the first or 8 meV in the second, and that gain is counted. One that runs out of steps may have up to 50 meV left. The size correction (after Kumagai and Oba) uses a static permittivity of 16.3 to 17.7 by axis. Of three sites it is on the one that is lowest at a charge of −1, by 0.07 and 0.59 eV in PBEsol. Its other charges were started only there, and on another site its levels may differ. Of the four sites that As has, only three were calculated.", "VASP then ran HSE06 on four of the defect's structures and on the perfect cell, with the atoms held. Those are the states that were stable in r²SCAN or might become so, and the hybrid hasn't tested any other charge. The valence-band top is the perfect cell's highest level, moved by r²SCAN's step from its k-point to the true top, and the gap of 1.2 eV is HSE06's by our DFT code.", "As the Fermi level rises through the gap, the defect's charge goes from 0 to −1. (0/−1) lies 0.52 eV above the valence-band top and 0.70 eV below the conduction-band bottom. No positive state was found to be stable in the gap (though the crossing (+1/0) lies only 0.17 eV inside the valence band).", "Counting from the valence-band top, the study from r²SCAN's energies, in the same gap, has (0/−1) at 0.49 eV.", "At a charge of −1, it has 2 Ge at 2.60 Å and 4 Ca at 3.08 to 3.17 Å, where As had 2 Ge at 2.46 Å and 4 Ca at 3.06 to 3.17 Å. At a charge of 0, with one unpaired electron and 59% of the atoms' spin on one Sn, it has 2 Ge at 2.63 Å and 2 Ca at 3.17 Å, where As had 2 Ge at 2.46 Å and 2 Ca at 3.10 to 3.17 Å.", "The remaining notes are on the crystal's structure and ground state.", "At its size, the gap in r²SCAN is typically 20 to 40% too narrow, by our tests, and can be under half the real one."], "on_the_method": {"known_error": "Only two deep acceptors' levels were checked, which were 0.06 and 0.13 eV deeper than measured."}}, "run_times": {"this_property": ["Our DFT code, r²SCAN single point (36 atoms, 12 k-points): 30 s on 4 vCPUs (AMD EPYC).", "Our DFT code, HSE06 single point with band energies (36 atoms, 10 k-points, bands at 2 k-points): 5.3 min on 32 vCPUs (Intel Xeon).", "Our DFT code, r²SCAN single point with band energies (36 atoms, 24 k-points, bands at 4 k-points): 18 s on 16 vCPUs (AMD EPYC).", "Our DFT code, r²SCAN DFPT Γ-point phonons, permittivity and Born charges with their ground state (36 atoms, 24 k-points, 50-point k-mesh for the density and further k-points of its own for the field's response): 17 min on 16 vCPUs (Intel Xeon).", "pydefect, finite-size charge corrections, 41 runs: 2 to 6 s each on 4 vCPUs, summing to 2.5 min.", "Its runs, timed or not, include those on the perfect crystal, and the semilocal search for the defect's structures."]}}